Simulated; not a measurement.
{"formula": "TiF3", "space_group": "R-3c", "property": "relaxed structure and ground state", "method": {"name": "r²SCAN", "program": "dft", "in_general": "The crystal is relaxed with density functional theory in a plane-wave PAW code, using r²SCAN, a meta-GGA functional, with spin. DFT starts from a learned potential's guess (PET-MAD or PET-OMat) where that lies near the starting structure, and from the starting structure too where the guess goes far. A few collinear magnetic orders are tried wherever a moment survives, and the relaxation keeps the starting symmetry unless such an order lowers it. All this is at 0 K, for perfectly ordered crystals, without zero-point energy, spin–orbit coupling, a Hubbard U or long-range dispersion forces."}, "structure": {"cell": {"a": 5.35, "c": 13.81}, "sites": [["Ti", "6b", 0, 0, 0], ["F", "18e", 0.4258, 0, 0.25]], "relaxed_in": "r²SCAN", "starting_structure": "a measured one from the Crystallography Open Database", "before_relaxation": {"space_group": "R-3c", "cell": {"a": 5.434, "c": 13.642}, "sites": [["Ti", "6b", 0, 0, 0], ["F", "18e", 0.4397, 0, 0.25]]}}, "values": {"volume_Å3_per_atom": 14.27, "density_g_per_cm3": 3.05, "formation_energy_eV_per_atom": -3.65, "cohesive_energy_eV_per_atom": 5.48, "band_gap_eV": 0.21, "least_direct_gap_eV": 0.53, "magnetic_order": "ferromagnetic", "net_spin_moment_μB_per_formula_unit": 1.0, "largest_atomic_spin_moment_μB": 0.72}, "measured": ["Measured at an unlisted temperature: a = 5.434 Å and c = 13.642 Å (Hoppe and Becker, Zeitschrift für anorganische und allgemeine Chemie 568, 126, 1989; COD 1540115). The relaxed volume is 1.9% smaller. In the measured cell, the relaxed fractional coordinates put every atom within 0.08 Å of its measured place."], "notes_on_the_results": {"notes": ["Relaxed TiF₃: space group R-3c, 8 atoms in the primitive cell, 14.27 Å³ per atom, 3.05 g/cm³", "Neighbours: Ti has 6 F at 1.97 Å [TiF₆ octahedron]. F has 2 Ti at 1.97 Å (157° apart). The shortest Ti–Ti distance is 3.85 Å.", "DFT ends in this structure both from the starting structure and from a learned potential's guess.", "Formation energy: −3.650 eV per atom, from ω-Ti (space group P6/mmm, lower in r²SCAN than its usual form) and F₂ molecules.", "Cohesive energy: 5.48 eV per atom, from free atoms. The elements' own are Ti 4.68, F 0.88. The calculated values leave out spin–orbit coupling, which lowers the cohesive energy of this crystal by 0.01 eV per atom, to 5.47. That estimate has only the changes in the elements' own cohesive energies.", "Magnetism: ferromagnetic, with a net moment of 1.00 μB per formula unit (μ₀M = 0.204 T). The pairs that F bridges at over 140° are Ti–F–Ti at 3.85 Å (157°). The moments within atomic spheres, whose radii are about 0.4 of each atom's shortest bond and so grow with it, are Ti 0.72 μB.", "This is the lowest state found from 18 collinear starts. On one structure close to the final one, rougher runs with fewer k-points give the states these energies in meV per Ti, by the share of Ti–Ti pairs that are opposed: parallel, 0; 1/3 at 3.85 Å and all at 5.33 Å, +8.0; 1/3 at 3.85 Å and none at 5.33 Å, +15.0; 2/3 at 3.85 Å and none at 5.33 Å, +15.6; all at 3.85 Å and none at 5.33 Å, +35. With each relaxed and with the full k-points, the best other state lies 6.9 meV per Ti higher. The list leaves out further states, from +26 up.", "The starting symmetry leaves electrons in a partly filled degenerate level, so strains that split it were tried too, and led to this state.", "Parallel spins gain 62 meV per Ti on leaving the crystal's symmetry, under which the electrons share a degenerate level's orbitals equally. That comes from filling some of those orbitals rather than others, together with the distortion, and mostly from the filling if the atoms hardly move.", "That distortion strains the crystal by up to 0.5% and shifts atoms by up to 0.05 Å, which is averaged out in the structure above. Before that averaging, Ti has 6 F (2 at 1.93, 2 at 1.97 and 2 at 2.00 Å).", "Band gap (r²SCAN): 0.21 eV, indirect, from a point near k = (0.1, 0.3, 1.1) to Γ. Both edges belong to the majority spin. The least direct gap within one spin is 0.53 eV, at a point near k = (0, 0.21, 0.49). Here k is in the reciprocal axes of the conventional cell."]}, "run_times": {"this_calculation": ["r²SCAN single point, 13 runs: from 3 s (8 atoms, 196 k-points, light settings) to 14 s (8 atoms, 98 k-points, spin-polarised, light settings) on 4 vCPUs (AMD EPYC), summing to 88 s.", "r²SCAN single point, 13 runs (spin-polarised): from 6 s (16 atoms, 108 k-points, light settings) to 52 s (32 atoms, 108 k-points) on 16 vCPUs, summing to 2.9 min.", "r²SCAN relaxation, 8 runs (spin-polarised): from 8 s (8 atoms, 9×9×9 k-mesh, 5 steps) to 2.4 min (32 atoms, 54 k-points, 13 steps) on 16 vCPUs, summing to 5.2 min.", "r²SCAN single point (8 atoms, 108 k-points, spin-polarised): 14 s on 4 vCPUs (AMD EPYC).", "r²SCAN relaxation (8 atoms, 5×5×5 k-mesh, spin-polarised, 9 steps): 40 s on 4 vCPUs (AMD EPYC).", "r²SCAN single point with band energies, 2 runs (8 atoms, 7×7×7 k-mesh, spin-polarised): 9 s (bands at 31 k-points) and 15 s (bands at 283 k-points) on 16 vCPUs (AMD EPYC).", "Together these used 2.4 vCPU-hours."]}}